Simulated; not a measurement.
{"formula": "Y4N3F", "space_group": "Cmmm", "property": "plasma frequency and Fermi velocity", "method": {"name": "r²SCAN", "program": "The DFT code and BoltzTraP2 26.3.1", "known_error": "In our tests on 28 metals, its plasma frequencies missed the measured ones by 13% in the median and were mostly too high, most of all in the magnets Fe and FeSn, at 1.7 and 2.6 times the measured."}, "notes": ["BoltzTraP2 interpolated the bands from 2000 irreducible k-points. The sums over the Fermi surface are at 300 K, without spin–orbit coupling. The plasma frequency is Drude's, unscreened. All electrons are taken to have one mean free path λ, which isn't calculated. Correlations that make electrons heavier are left out."], "values": {"plasma_frequency_eV": 4.39, "rms_fermi_velocity_1e5_m_per_s": 6.15, "resistivity_times_mean_free_path_1e-16_ohm_m2": 16.7, "lowest_plasma_frequency_eV": 3.91, "highest_plasma_frequency_eV": 4.88, "resistivity_times_mean_free_path_along_best_axis_1e-16_ohm_m2": 13.6, "resistivity_times_mean_free_path_along_worst_axis_1e-16_ohm_m2": 20.2}, "structure": {"cell": {"a": 6.958, "b": 9.768, "c": 3.456}, "sites": [["Y", "4g", 0.2683, 0, 0], ["Y", "4j", 0, 0.2583, 0.5], ["N", "2c", 0.5, 0, 0.5], ["N", "4e", 0.25, 0.25, 0], ["F", "2d", 0, 0, 0.5]], "relaxed_in": "r²SCAN", "starting_structure": "a calculated one from the Alexandria database"}, "ground_state": {"method": "r²SCAN", "program": "dft", "energy_above_hull_meV_per_atom": 94, "magnetic_order": "none"}, "notes_on_the_results": {"notes": ["The plasma frequency is 4.88 eV along c, 4.33 along b and 3.91 along a, with a root mean square of 4.39. On their own k-mesh, these sums have 0.29 states per eV and atom at the Fermi level.", "The resistivity times λ is 13.6 × 10⁻¹⁶ Ω m² along c, 17.5 along b and 20.2 along a, with a harmonic mean of 16.7."]}, "run_times": {"this_property": ["r²SCAN single point with band energies (8 atoms, 384 k-points, bands at 112 k-points): 9 s on 4 vCPUs (AMD EPYC).", "r²SCAN single point with band energies, 6 runs (8 atoms, 384 k-points): from 8 s (bands at 312 k-points) to 16 s (bands at 2,000 k-points) on 16 vCPUs, summing to 60 s.", "BoltzTraP2, band interpolation and Boltzmann transport, 4 runs (8 atoms, 3 bands): from 5 s (112 irreducible k-points) to 19 s (2,000 irreducible k-points) on 4 vCPUs (Intel Xeon), summing to 35 s.", "Together these used 19 vCPU-minutes."]}}